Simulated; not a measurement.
{"fragment": "cyclo[CCHCHCHCH]", "formula": "C5H4", "face": "θ-CuAl₂(001)", "about": "Part of a network of reactions for the thermal atomic layer deposition of CuAl2 on itself. The slab was cut from the crystal at rev-vdW-DF2's lattice (a = 6.044, c = 4.870 Å), and is 7.1 Å thick, with its lowest 55% of atoms held and Al outermost. In rev-vdW-DF2 it had the lowest surface energy of 29 endings of 9 low-index faces that aren't polar, each in its smallest cell, at chemical potentials midway between those of the film's equilibria with its two neighbouring solids. In rev-vdW-DF2's tests of this slab with Cl, CO and an adatom, a finer k-mesh than the energies' moved an energy of adsorption by up to 0.07 eV (5.8%), a wider cell (where the site was the same) by 0.02 eV (1.8%), and more held layers by 0.10 eV (8.0%), where the percentages are of those energies' mean size. The film is taken to be this form of the crystal, though it may grow in another, or be amorphous.", "method": "Plane-wave PAW DFT. rev-vdW-DF2 made the structures and vibrations, from starts that learned potentials proposed, and r²SCAN+rVV10, optB88-vdW and RPBE are single points on those structures. optB88-vdW is close kin to rev-vdW-DF2, so their agreement shows little, and RPBE has no dispersion, so it binds large fragments too weakly. A star marks what is adsorbed. Each fragment is alone in its cell on a clean face, where a film that grows is crowded and rough. Energies are electronic, with no zero-point energy unless they say so. The slab is Al64Cu24, with its lowest 48 atoms held, in a cell of 1.46 nm² by 25 Å, with a dipole correction. Its k-mesh is 3×3 for structures and 3×3 for energies, which are extrapolated from a Gaussian smearing of 0.2 eV. Each energy had a search for lower electronic states. rev-vdW-DF2's also tested for a magnet, and the other methods have spin only where it found one. Free molecules and solids were relaxed in rev-vdW-DF2 too, in cells and meshes of their own, and each method has one cutoff for them and the slab. Atoms count as bonded within 1.22 times the sum of their covalent radii plus 0.1 Å, and hollows of different stacking aren't told apart. Wavenumbers are with the slab held still, so by the reduced mass the stretch of a bond to one of its atoms is too low, by up to about half where that atom is much the lighter.", "search": "The learned potential PET-MAD relaxed 112 starts, which were made by docking it at random sites. It then tried 96 changes to the lowest. Another learned potential relaxed 144 more starts. DFT relaxed 4 of the proposed structures.", "known_errors": ["Against 9 binding energies of H, O and small molecules on Ru, Rh and Ir, derived from measurements, the mean absolute error was 0.33 eV (29% of the mean size) in rev-vdW-DF2, 0.49 (43%) in r²SCAN+rVV10, 0.33 (29%) in optB88-vdW and 0.29 (25%) in RPBE. In rev-vdW-DF2, all of them were too strong. RPBE's error is mostly that of NH₃ and two alkanes, which it binds too weakly or not at all. In rev-vdW-DF2, 7 differences between them of over 0.2 eV (0.61 on average) were 25% off, and 100% had the right sign. So rev-vdW-DF2 missed our pass mark (0.2 eV and 25%, with differences under 50% off and 85% right in sign). Trends between faces are barely tested. No measured case had a halogen, a precursor or a large ligand, or was on Mo or a compound.", "A random 75 early fragments were searched again, about three times as hard and from another seed. In rev-vdW-DF2 that found a state over 0.1 eV lower (3% of a mean formation energy) in 6 of them, by at most 0.8 eV. The larger ones among them had had about 50 to 65 starts on PET-MAD, where later ones have 112."], "formation_energy_eV": {"reaction": "5 CH4(g) → cyclo[CCHCHCHCH]* + 8 H2(g)", "rev-vdW-DF2": 5.09, "r²SCAN+rVV10": 5.7, "optB88-vdW": 5.01, "RPBE": 6.37, "range": "1.36 eV, 25% of their mean size (0.69 eV without RPBE)", "signs": "agree"}, "in_rev-vdW-DF2": {"bonded": "C to 2 Al; C to 1 Al (×2)", "bonds_to_the_slab_Å": {"C1–Al(s)": [1.99, 2.46], "C2–Al(s)": [2.22], "C8–Al(s)": [2.19]}, "own_bonds_Å": {"C1–C2": 1.45, "C2–H3": 1.1, "C2–C4": 1.44, "C4–H5": 1.09, "C4–C6": 1.38, "C6–H7": 1.09, "C1–C8": 1.44, "C6–C8": 1.44, "C8–H9": 1.09}, "bader_charge_e": -1.57, "bader_charges_e": {"C1": -0.81, "C2": -0.42, "H3": 0.04, "C4": -0.05, "H5": 0.04, "C6": -0.05, "H7": 0.04, "C8": -0.4, "H9": 0.04}, "work_function_eV": {"clean": 4.06, "with_it": 3.94}, "largest_move_of_a_slab_atom_Å": 0.37, "wavenumbers_cm-1": "90 115 165 200 220 299 579 604 696 739 769 825 846 882 997 1004 1055 1100 1130 1261 1305 1365 1445 3036 3053 3112 3131", "poses_and_their_eV_above_it_on_the_structures_mesh": [["C to 2 Al; C to 1 Al (×2)", 0.0], ["C to 3 Al; C to 1 Al (×2)", 0.17]], "structure_Å": "C1 0.00 0.00 1.59; C2 1.00 -0.91 2.13; H3 0.81 -1.98 2.23; C4 1.89 -0.18 2.99; H5 2.71 -0.61 3.55; C6 1.53 1.16 2.96; H7 2.03 1.98 3.47; C8 0.38 1.30 2.10; H9 -0.26 2.18 2.07; Al(s) -1.23 -0.59 0.15; Al(s) 1.02 1.59 0.02; Al(s) 1.96 -1.41 0.20"}, "run_times": ["a search for a fragment's poses with the learned potential PET-MAD (97 atoms): 592 s on 16 vCPUs (AMD EPYC).", "relaxations with a learned potential, and not DFT (97 atoms): 21 s on one shared H100.", "rev-vdW-DF2 relaxation of a slab, 5 runs (88 to 97 atoms): 45 to 306 s each on 16 vCPUs (AMD EPYC).", "rev-vdW-DF2 single point on a slab, with a search for lower electronic states, 3 runs (88 to 97 atoms): 29 to 472 s each on 16 vCPUs (AMD EPYC, Intel Xeon).", "r²SCAN+rVV10 single point on a slab, with a search for lower electronic states, 2 runs (88 to 97 atoms): 112 to 319 s each on 16 vCPUs (AMD EPYC, Intel Xeon).", "optB88-vdW single point on a slab, with a search for lower electronic states, 2 runs (88 to 97 atoms): 32 to 245 s each on 16 vCPUs (AMD EPYC, Intel Xeon).", "RPBE single point on a slab, with a search for lower electronic states, 2 runs (88 to 97 atoms): 34 to 35 s each on 16 vCPUs (AMD EPYC).", "rev-vdW-DF2 force constants of an adsorbate by finite differences in the DFT code, 2 runs (97 atoms): 609 to 1,499 s each on 16 vCPUs (AMD EPYC)."]}